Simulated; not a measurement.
{"formula": "LaPS4", "space_group": "I4_1/acd", "property": "point defect", "of": {"defect": "F on S's site", "site": ["S", "32g", 0.095, 0.112, 0.0018]}, "method": {"name": "DD-RSH-CAM supercell at one k-point, with the atoms held where r²SCAN+rVV10 left them after a search in PBEsol, and corrected for its size", "program": "VASP 6.6.1, with our DFT code for the band gap and the permittivities, and pydefect 0.10.1 for the correction", "known_error": "Seventeen donors' levels were 0.19 eV from measured ones on average, but the six deeper than 0.1 eV were 0.4 off and the worst 1.7."}, "notes": ["Only the nearest neighbours are listed, so longer bonds may be left out.", "The remaining notes are on the crystal's structure and ground state.", "The gap in r²SCAN+rVV10 is typically 20 to 30% too narrow, by our tests."], "caution": "Some of these results are doubtful; see the notes after them.", "values": {"host_band_gap_eV": 4.1, "stable_charges": [1, -1], "transition_levels": [{"charges": "+1/-1", "above_valence_band_eV": 2.37, "below_conduction_band_eV": 1.73}]}, "structure": {"origin_choice": 2, "cell": {"a": 11.003, "c": 19.516}, "sites": [["La", "8a", 0, 0.25, 0.375], ["La", "8b", 0, 0.25, 0.125], ["P", "16e", 0.0363, 0, 0.25], ["S", "32g", 0.0703, 0.0017, 0.8356], ["S", "32g", 0.095, 0.112, 0.0018]], "relaxed_in": "r²SCAN+rVV10", "starting_structure": "a calculated one from the Materials Project"}, "ground_state": {"method": "r²SCAN+rVV10", "program": "our DFT code", "energy_above_hull_meV_per_atom": 0, "magnetic_order": "none"}, "notes_on_the_results": {"notes": ["Charges from +1 to −1 were calculated, in a supercell of 48 atoms whose images lie 11.0 Å apart. There, at one mean-value k-point, away from Γ, VASP relaxed ten defect structures with PBEsol, and then, with r²SCAN+rVV10, the best at each charge that the defect held. A relaxation stops, often at its first step in the second functional, once it is predicted to gain under 4 meV more in the first or 8 meV in the second, and that gain is counted. One that runs out of steps may have up to 50 meV left. The size correction (after Kumagai and Oba) uses a static permittivity of 9.0 to 10.7 by axis. Of two sites it is on the one that is lowest at a charge of +1, by 0.09 eV in PBEsol. Its other charges were started only there, and on another site its levels may differ.", "VASP then ran DD-RSH-CAM on three of the defect's structures and on the perfect cell, with the atoms held. Those are the states that were stable in r²SCAN or might become so, and the hybrid hasn't tested any other charge. The valence-band top is the perfect cell's highest level, moved by r²SCAN's step from its k-point to the true top, and the gap of 4.1 eV is DD-RSH-CAM's by our DFT code. DD-RSH-CAM's share of exact exchange falls from 100% at short range to 19% at long range, which is the inverse of the crystal's electronic permittivity, and is half way between at 0.4 Å.", "As the Fermi level rises through the gap, the defect's charge goes from +1 to −1. (+1/−1) lies 2.37 eV above the valence-band top and 1.73 eV below the conduction-band bottom. It takes more than one electron at once (negative U), and there the charge 0 lies 0.24 eV higher.", "Counting from the valence-band top, the study from r²SCAN+rVV10's energies, in HSE06's gap of 3.5 eV, has (+1/−1) at 1.81 eV. That puts (+1/−1) 1.72 eV below HSE06's conduction-band bottom.", "At a charge of +1, it has 1 P at 1.62 Å, where S had 1 P at 2.04 Å, and lies 0.5 Å off the site. At a charge of −1, it has 2 La at 2.38 Å and 1 P at 2.73 Å, where S had 1 P at 2.04 Å, and lies 1.1 Å off the site.", "At a charge of +1, DD-RSH-CAM leaves a force of 1.5 eV/Å, net of any in the perfect cell, on an atom, so that state might gain up to some tenths of an eV by relaxing.", "Much of the conduction-band bottom lies on La, whose 4f levels r²SCAN+rVV10 misplaces, so the defect's levels are less sure than usual.", "The remaining notes are on the crystal's structure and ground state.", "Learned potentials relaxed some other structures of this formula and put them higher, and DFT didn't calculate them, so one may still be lower."]}, "run_times": {"this_property": ["Our DFT code, r²SCAN DFPT permittivity and Born charges with their ground state (48 atoms, 16 k-points, further k-points of its own for the field's response): 52 s on 16 vCPUs (AMD EPYC).", "Our DFT code, RPA@r²SCAN dielectric matrix at one q-point with its ground state (48 atoms, 1 k-point, 4,928 empty bands, 100 eV screening cutoff): 8.4 min on 16 vCPUs (AMD EPYC).", "Our DFT code, DD-RSH-CAM single point (48 atoms, 9 k-points): 2.8 min on 32 vCPUs (Intel Xeon).", "Our DFT code, DD-RSH-CAM's screened stand-in single point with band energies (48 atoms, 9 k-points, bands at 2 k-points): 5.1 min on 32 vCPUs (AMD EPYC).", "Our DFT code, r²SCAN single point (48 atoms, 2×2×2 k-mesh): 24 s on 4 vCPUs (AMD EPYC).", "Our DFT code, r²SCAN single point (48 atoms, 32 k-points): 17 s on 16 vCPUs (AMD EPYC).", "Our DFT code, r²SCAN single point with band energies, 4 runs (48 atoms): from 15 s (2×2×2 k-mesh, bands at 11 k-points) to 32 s (2×2×2 k-mesh, bands at 32 k-points) on 16 vCPUs (AMD EPYC), summing to 81 s.", "Our DFT code, HSE06 single point with band energies (48 atoms, 9 k-points, bands at 2 k-points): 6.1 min on 32 vCPUs (AMD EPYC).", "Our DFT code, r²SCAN DFPT Γ-point phonons, permittivity and Born charges with their ground state (48 atoms, 16 k-points, further k-points of its own for the field's response): 2.8 min on 16 vCPUs (AMD EPYC).", "pydefect, finite-size charge corrections, 11 runs: 2 s each on 4 vCPUs (AMD EPYC), summing to 22 s.", "Its runs, timed or not, include those on the perfect crystal, and the semilocal search for the defect's structures."]}}